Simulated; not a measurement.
{"formula": "Ag5GaTe6", "space_group": "C2/m", "property": "electric field gradients and quadrupole couplings", "method": {"name": "r²SCAN+rVV10", "program": "dft", "known_error": "In our tests on 74 crystals, 83 quadrupole couplings of various elements lay typically 10% from the measured ones, and within 25% four times in five, though small ones can be far off."}, "notes": ["The gradients are for atoms at rest. Vzz is the tensor's principal value of largest size. A coupling is the size of eQVzz/h, for the isotope's tabulated quadrupole moment Q (Stone, IAEA, INDC(NDS)-0833, 2021). A site's number counts its element's sites in the structure's order.", "Spin–orbit coupling is left out, which can move the gradients at and beside Te. In our tests it moved some heavy elements' by next to nothing, and Bi's in Bi₂Se₃ by over half."], "caution": "Some of these results are doubtful; see the notes after them.", "structure": {"cell": {"a": 7.177, "b": 12.263, "c": 7.117, "beta": 110.32}, "sites": [["Ag", "2a", 0, 0, 0], ["Ag", "4g", 0, 0.3393, 0], ["Ag", "4h", 0, 0.1716, 0.5], ["Ga", "2d", 0, 0.5, 0.5], ["Te", "4i", 0.2335, 0, 0.7283], ["Te", "8j", 0.2271, 0.3372, 0.7547]], "relaxed_in": "r²SCAN+rVV10", "starting_structure": "a calculated one from the Alexandria database"}, "values": {"sites": {"Ag1": {"Vzz_1e21_V_per_m2": -0.34, "asymmetry": 0.45}, "Ag2": {"Vzz_1e21_V_per_m2": -5.29, "asymmetry": 0.06}, "Ag3": {"Vzz_1e21_V_per_m2": 3.31, "asymmetry": 0.27}, "Ga": {"Vzz_1e21_V_per_m2": 3.05, "asymmetry": 0.03, "Vzz_axis": "towards a neighbouring Te", "isotope": "69Ga", "quadrupole_coupling_size_MHz": 12.6, "highest_NQR_line_MHz": 6.31}, "Te1": {"Vzz_1e21_V_per_m2": 9.46, "asymmetry": 0.96}, "Te2": {"Vzz_1e21_V_per_m2": -4.25, "asymmetry": 0.5}}}, "ground_state": {"method": "r²SCAN+rVV10", "program": "dft", "energy_above_hull_meV_per_atom": 67, "magnetic_order": "none"}, "notes_on_the_results": {"notes": ["By Löwdin's projections, Ga's p orbital along the axis of Vzz holds 0.62 electrons, and the two across it 0.65 each on average. These counts move charge from anions to cations, so they compare only between sites with like neighbours, and to about 0.03 electron. In our tests an imbalance of under 0.2 electron followed the gradient poorly.", "At Ag1, Ag2, Ag3, Te1 and Te2, a coarser mesh of k-points may change the gradient by up to a quarter, or by 0.04 × 10²¹ V/m² where it is small.", "Where the asymmetry is near 1, Vzz's sign and axis say little."]}, "run_times": {"this_property": ["r²SCAN+rVV10 single point with electric field gradients, 2 runs (12 atoms): 25 s (288 k-points) and 43 s (9×9×9 k-mesh) on 16 vCPUs (Intel Xeon).", "r²SCAN+rVV10 single point (12 atoms, 288 k-points): 40 s on 16 vCPUs (Intel Xeon).", "Together these used 29 vCPU-minutes."]}}